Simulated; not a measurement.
{"material": "amorphous Si₆₅Y₃₅ oxide", "family": "silicate glasses and oxynitrides", "design": {"base": "Si", "second": "Y", "second_percent": 35, "third": null, "third_percent": 0, "fourth": null, "fourth_percent": 0, "nitrogen": 0}, "nominal_atomic_percent": {"O": 64.6, "Si": 23.01, "Y": 12.39}, "method": "One cell of this glass, which learned potentials quenched from the melt and DFT then relaxed. One cell's values scatter about the glass's. Springs kept the hot anions from pairing. So fast a quench leaves more disorder than a real glass has, and the composition may really crystallise or unmix. VASP then calculated the cells in r²SCAN+rVV10 at one k-point, without spin. A cell counts as relaxed if no force is over 0.15 eV/Å. A learned potential proposes how the ions follow a strain or a field, and directions in which it slides are pinned. That can leave one cell's modulus a fifth too high. The moduli are Voigt's averages, an upper bound. Neighbours are counted within 1.32 times the cation's usual distance to its three nearest anions, and their means are over the cations. The mean bond length averages each kind of bond's median. The formation energy is from the elements' crystals and molecules, whose runs had their own cutoff and k-meshes, with no correction. The electrons' responses are plain r²SCAN's. The spectrum is of independent electrons on a finer mesh, with the empty bands raised by HSE06's shift. Tauc's line is fitted where α is 30,000 to 200,000 per cm, and no gap is given where it ends well below the cells' lowest transitions. The index is at 633 nm, from ε∞ in a finite field, with that spectrum's dispersion.", "check_against_measurements": {"summary": "Against measurements on dense films and bulk glasses of oxides and oxynitrides, this method's mean error, and its root-mean-square error in a change, were: density 1% low and 5% (45 cases); Young's modulus 18% low and 21% (29 cases); index 1% high and 3% (34 cases); dielectric constant κ 3% low and 37% (76 cases); Tauc gap 13% low and 23% (31 cases, and 1 with no value). Over amorphous materials of all sorts, they were 1% high and 2% for 50 bond lengths, and 1% high and 13% for 53 coordination numbers. No formation energy or thermal conductivity was compared.", "properties": {"density": {"bar": "met", "least_change_taken_as_resolved": "12%"}, "Young's modulus": {"bar": "missed, with an error in a change of 21% (23% among films), against a bar of 11% and 64% for predicting no change", "least_change_taken_as_resolved": "26%"}, "refractive index": {"bar": "missed, with an error in a change of 4.1% among films, against a bar of 3.5% and 19% for predicting no change", "least_change_taken_as_resolved": "7%"}, "dielectric constant κ": {"bar": "missed, with an error in a change of 37% (45% among films), against a bar of 15% and 90% for predicting no change", "least_change_taken_as_resolved": "57%"}, "Tauc gap": {"bar": "missed, with an error in a change of 23%, against a bar of 9% and 39% for predicting no change", "least_change_taken_as_resolved": "26%"}, "mean bond length": {"bar": "missed, with an error in a change of 2.7% among films, against a bar of 2% and 22% for predicting no change", "least_change_taken_as_resolved": "4%"}, "mean coordination number": {"bar": "missed, with an error in a change of 13% (15% among films), against a bar of 10% and 69% for predicting no change", "least_change_taken_as_resolved": "17%"}}}, "atoms_in_the_cell": {"O": 62, "Si": 22, "Y": 12}, "density_g_per_cm3": 3.489, "youngs_modulus_gpa": 94.814, "mean_coordination": 4.971, "mean_bond_length_angstrom": 1.964, "formation_energy_ev_per_atom": -3.282, "bulk_modulus_gpa": 65.745, "shear_modulus_gpa": 37.635, "failures": [], "structure_from_the_learned_potential": {"cubic_cell_side_angstrom": 10.858, "positions_angstrom": {"O": [[4.712, 9.763, 1.33], [9.795, 7.325, 4.915], [2.886, 8.23, 0.558], [9.667, 7.831, 10.499], [5.588, 6.234, 9.064], [8.096, 10.719, 6.236], [8.863, 0.714, 2.199], [9.346, 3.144, 0.496], [7.381, 7.771, 5.497], [7.963, 9.935, 0.371], [4.434, 3.089, 1.161], [3.134, 10.506, 9.896], [7.498, 3.806, 2.636], [10.524, 10.833, 7.017], [6.421, 0.261, 4.18], [2.132, 5.939, 1.974], [0.35, 0.847, 3.013], [6.782, 2.145, 6.019], [6.26, 4.008, 10.53], [7.408, 8.081, 9.377], [0.142, 7.069, 2.881], [0.138, 3.746, 2.504], [2.463, 1.361, 1.544], [3.859, 6.019, 5.839], [6.554, 1.489, 0.44], [8.613, 5.965, 6.996], [8.588, 8.732, 3.288], [10.454, 4.199, 7.757], [5.569, 0.094, 6.874], [6.405, 4.027, 7.861], [10.616, 9.309, 2.059], [9.306, 10.011, 9.129], [8.733, 4.35, 4.728], [4.202, 5.236, 3.301], [3.303, 7.999, 8.269], [2.741, 9.393, 5.888], [6.006, 8.397, 3.241], [2.593, 10.308, 3.427], [8.753, 1.719, 8.148], [0.439, 9.224, 4.502], [4.618, 2.168, 9.511], [10.743, 0.529, 0.344], [1.307, 3.521, 0.255], [9.559, 8.208, 7.363], [1.207, 2.904, 5.919], [3.949, 3.486, 5.441], [5.043, 8.815, 9.841], [1.127, 6.731, 9.411], [1.38, 7.015, 6.806], [7.557, 6.286, 3.204], [3.238, 1.315, 6.546], [2.533, 7.782, 3.734], [2.187, 4.654, 7.334], [6.174, 4.844, 4.956], [0.931, 9.101, 8.413], [6.104, 6.929, 0.644], [8.035, 5.303, 9.573], [10.263, 5.47, 0.504], [1.357, 2.334, 8.496], [2.526, 2.067, 3.914], [1.589, 5.503, 4.704], [9.51, 2.015, 5.651]], "Si": [[2.274, 5.812, 6.199], [5.999, 7.523, 9.977], [2.675, 2.378, 5.512], [1.574, 6.464, 3.4], [8.813, 7.312, 6.17], [6.676, 0.525, 5.732], [1.995, 0.844, 2.951], [3.871, 9.419, 10.844], [4.554, 4.927, 4.834], [6.51, 4.912, 9.167], [10.737, 3.938, 0.893], [9.211, 0.913, 6.786], [10.311, 0.04, 1.844], [5.409, 2.581, 0.013], [7.434, 4.794, 3.918], [2.059, 9.209, 4.504], [10.32, 9.537, 7.923], [7.351, 7.821, 3.867], [1.014, 3.482, 7.468], [8.555, 8.93, 10.144], [1.78, 7.674, 8.268], [10.201, 8.364, 3.622]], "Y": [[7.926, 5.157, 0.932], [4.382, 7.421, 2.142], [2.702, 3.701, 2.094], [5.062, 2.331, 7.364], [0.751, 7.434, 0.651], [6.644, 10.544, 2.131], [9.904, 6.103, 8.844], [8.655, 1.223, 10.411], [3.743, 9.999, 7.624], [9.45, 2.547, 3.511], [8.394, 3.698, 6.793], [1.867, 1.442, 10.314]]}}, "structure_relaxed_by_dft": {"cubic_cell_side_angstrom": 10.84, "positions_angstrom": {"O": [[4.696, 9.775, 1.33], [9.757, 7.313, 4.908], [2.883, 8.219, 0.562], [9.649, 7.812, 10.489], [5.572, 6.23, 9.045], [8.093, 10.698, 6.209], [8.855, 0.73, 2.204], [9.354, 3.14, 0.476], [7.347, 7.782, 5.505], [7.95, 9.921, 0.373], [4.454, 3.075, 1.209], [3.121, 10.484, 9.869], [7.502, 3.812, 2.619], [10.522, 10.814, 6.999], [6.382, 0.242, 4.177], [2.118, 5.925, 1.972], [0.368, 0.846, 3.004], [6.767, 2.142, 6.001], [6.24, 4.008, 10.518], [7.403, 8.073, 9.344], [0.116, 7.046, 2.882], [0.165, 3.748, 2.489], [2.479, 1.344, 1.529], [3.852, 6.004, 5.839], [6.548, 1.486, 0.419], [8.576, 5.962, 6.994], [8.553, 8.735, 3.289], [10.429, 4.204, 7.718], [5.573, 0.098, 6.887], [6.389, 4.008, 7.854], [10.585, 9.289, 2.059], [9.304, 9.998, 9.115], [8.738, 4.356, 4.717], [4.208, 5.249, 3.297], [3.317, 7.964, 8.25], [2.725, 9.374, 5.886], [5.962, 8.388, 3.249], [2.588, 10.263, 3.411], [8.736, 1.716, 8.128], [0.421, 9.213, 4.501], [4.561, 2.178, 9.521], [10.737, 0.527, 0.342], [1.334, 3.529, 0.243], [9.555, 8.196, 7.352], [1.203, 2.897, 5.887], [3.948, 3.479, 5.422], [5.041, 8.812, 9.833], [1.132, 6.709, 9.405], [1.368, 6.986, 6.8], [7.536, 6.292, 3.21], [3.233, 1.317, 6.552], [2.506, 7.746, 3.75], [2.19, 4.62, 7.328], [6.177, 4.83, 4.956], [0.945, 9.076, 8.412], [6.113, 6.926, 0.643], [8.021, 5.296, 9.559], [10.255, 5.469, 0.494], [1.3, 2.301, 8.465], [2.545, 2.041, 3.907], [1.574, 5.461, 4.699], [9.506, 2.016, 5.638]], "Si": [[2.266, 5.785, 6.192], [5.995, 7.518, 9.954], [2.679, 2.37, 5.499], [1.545, 6.434, 3.401], [8.781, 7.312, 6.17], [6.663, 0.519, 5.721], [2.013, 0.827, 2.936], [3.865, 9.415, 10.829], [4.556, 4.921, 4.83], [6.493, 4.906, 9.154], [10.738, 3.938, 0.875], [9.206, 0.909, 6.766], [10.297, 0.044, 1.839], [5.397, 2.583, 0.026], [7.431, 4.792, 3.909], [2.042, 9.18, 4.501], [10.322, 9.522, 7.913], [7.315, 7.827, 3.872], [0.996, 3.464, 7.44], [8.546, 8.919, 10.129], [1.791, 7.647, 8.26], [10.163, 8.355, 3.614]], "Y": [[7.924, 5.178, 0.931], [4.365, 7.409, 2.144], [2.705, 3.699, 2.1], [5.054, 2.32, 7.373], [0.752, 7.425, 0.652], [6.62, 10.557, 2.118], [9.891, 6.091, 8.824], [8.646, 1.23, 10.382], [3.738, 9.98, 7.609], [9.473, 2.558, 3.51], [8.37, 3.697, 6.775], [1.902, 1.457, 10.279]]}}, "run_times": ["melt and quench on the learned potential PET-MAD-S 1.6 (with VASP's single points, to correct its pressure), 6 runs (96 to 99 atoms): 3,608 to 5,957 s each on 4 vCPUs (AMD EPYC, Intel Xeon).", "r²SCAN+rVV10 relaxation in VASP, 6 runs (96 to 99 atoms): 372 to 734 s each on 16 vCPUs (AMD EPYC, Intel Xeon).", "r²SCAN response to a field in VASP, 4 runs (96 to 99 atoms): 1,043 to 3,424 s each on 16 vCPUs (AMD EPYC).", "r²SCAN+rVV10 force constants in VASP, 4 runs (96 to 99 atoms): 418 to 922 s each on 16 vCPUs (AMD EPYC, Intel Xeon).", "r²SCAN+rVV10 elastic constants in VASP, 4 runs (96 to 99 atoms): 927 to 1,111 s each on 16 vCPUs (AMD EPYC).", "HSE06 levels in VASP, 4 runs (96 to 99 atoms): 208 to 269 s each on 16 vCPUs (AMD EPYC).", "r²SCAN optical spectrum in VASP, 4 runs (96 to 99 atoms): 512 to 789 s each on 16 vCPUs (AMD EPYC, Intel Xeon).", "r²SCAN+rVV10 elastic constants in VASP, with no result, 2 runs: 712 to 899 s each on 16 vCPUs (AMD EPYC, Intel Xeon)."]}